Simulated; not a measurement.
{"formula": "KCeP4O12", "space_group": "P2_1", "property": "refractive index and optical absorption", "method": {"name": "r²SCAN+U by independent particles, moved to HSE06's gap, without excitons, local fields, phonons or spin–orbit coupling", "program": "dft", "known_error": "We have no test on magnets, and in our tests on 54 other crystals with direct gaps over 1.2 eV, it missed the refractive index measured below the gap by 3% on average."}, "notes": ["Spin–orbit coupling, which is left out, splits a partly filled f shell, and may change the gap and this spectrum markedly.", "The onsets share the error of HSE06's gap. We have no test on such magnets, and in our tests on 44 magnetic insulators of 3d metals HSE06 missed the measured gap by 0.7 eV on average.", "Coordinates of k are in the reciprocal axes of the conventional cell.", "The remaining notes are on the crystal's structure and ground state.", "In our tests on UO₂, CeO₂ and CeF₃, the gap in r²SCAN+U was about 1 to 3 eV too narrow (against the measured gaps in Chen and Kaltsoyannis, J. Phys. Chem. C 126, 11426, 2022; Lukens et al., Chemical Science, 2023; and Itoh et al., Journal of Luminescence, 2009).", "r²SCAN+U can choose the wrong magnetic order, or give one to a crystal that really has none."], "caution": "Some of these results are doubtful; see the notes after them.", "structure": {"cell": {"a": 7.316, "b": 8.547, "c": 8.06, "beta": 91.94}, "sites": [["K", "2a", 0.2304, 0.0027, 0.2797], ["Ce", "2a", 0.2658, 0.6853, 0.7592], ["P", "2a", 0.0665, 0.0628, 0.8984], ["P", "2a", 0.1216, 0.4316, 0.3978], ["P", "2a", 0.3981, 0.2618, 0.8934], ["P", "2a", 0.4993, 0.0374, 0.6193], ["O", "2a", 0.0384, 0.2786, 0.3503], ["O", "2a", 0.0437, 0.5662, 0.2758], ["O", "2a", 0.0625, 0.5959, 0.9666], ["O", "2a", 0.1086, 0.4888, 0.5711], ["O", "2a", 0.1843, 0.9225, 0.925], ["O", "2a", 0.1877, 0.2155, 0.8676], ["O", "2a", 0.3309, 0.9394, 0.6115], ["O", "2a", 0.3306, 0.424, 0.3467], ["O", "2a", 0.4189, 0.4203, 0.8208], ["O", "2a", 0.4584, 0.2324, 0.0694], ["O", "2a", 0.4691, 0.6397, 0.5269], ["O", "2a", 0.4901, 0.638, 0.2139]], "relaxed_in": "r²SCAN+U (U = 1 eV on Ce)", "starting_structure": "a calculated one from the Materials Project"}, "values": {"refractive_index_at_long_wavelengths": 1.55, "electronic_permittivity": 2.41, "refractive_index_at_589_nm": 1.56, "birefringence_at_long_wavelengths": 0.008, "birefringence_at_589_nm": 0.008, "abbe_number": 96, "onset_of_direct_absorption_at_1_per_μm_eV": 6.84, "onset_above_band_gap_eV": 1.97, "onset_of_direct_absorption_at_10_per_μm_eV": 10.05, "direct_absorption_at_589_nm_per_μm": 0, "efficiency_of_an_ideal_solar_cell_0.5_μm_thick_by_direct_absorption_percent": 0.0}, "ground_state": {"method": "r²SCAN+U", "program": "dft", "energy_above_hull_meV_per_atom": 0, "magnetic_order": "ferromagnetic", "kind_of_order_is_decided_in_this_method": false}, "notes_on_the_results": {"notes": ["Every transition is moved up by 2.78 eV, which makes the least direct gap 4.87 eV, as in HSE06. That is also its band gap.", "The transition across r²SCAN+U's least direct gap, at the zone-boundary point k = (0.5, 0, −0.5), is forbidden or nearly so: its Kane energy 2|p|²/m is under 0.01 eV. No transition at that point up to 3.0 eV higher has a mean Kane energy of 1 eV.", "Direct absorption that is under 1 per μm, but can still matter in a thick piece, begins at the least direct gap of 4.87 eV.", "Some polarisation reaches 1 per μm at 6.80 eV, but from 7.07 to 7.60 eV none does, and only at 7.68 eV do they all. The first polarisation lies along b and the last at 14° from c, 90° apart. In between, the strongest absorption falls back to 0.08 per μm, at 7.44 eV.", "Up to 12 eV, the mean ε₂, smoothed by 0.1 eV, has a peak of 0.12 at 6.9 eV.", "The shift exceeds the gap that it corrects, so the strength of the absorption near the edge is uncertain. Where that absorption is strong, the index is uncertain too, even at long wavelengths. In a magnet one shift for all transitions is crude, and those within an ion's own shell, which colour many such crystals, are missing. r²SCAN+U misplaces the f levels of Ce, so the transitions from or to them are unreliable.", "A weaker band lies below the main absorption, and the onset at 1 per μm may be either's.", "The remaining notes are on the crystal's structure and ground state.", "The magnetic order is undecided, since the lowest states are too close to rank with confidence."]}, "run_times": {"this_property": ["HSE06 single point with band energies (36 atoms, 16 k-points, bands at 4 k-points, spin-polarised): 23 min on 16 vCPUs (AMD EPYC).", "r²SCAN+U single point with independent-particle optics, 2 runs (36 atoms, 90 k-points, spin-polarised): 5.7 min (1 k-point for the optics, 75 empty bands) and 29 min (132 empty bands, k·p interpolation between the k-points) on 16 vCPUs (AMD EPYC).", "Together these used 15 vCPU-hours."]}}